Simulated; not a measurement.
{"series": "The slip by 1/6[1 1 -2] on (1 1 1) in fcc crystals", "what_changes": "the crystal", "about": "These values are gathered from the members' own records, and the series may have further members that aren't given here. A pair of members is compared in the methods that have both. The methods disagree on it if two put it in opposite orders, each by more than any stated margin, and it's otherwise too close to tell if one is within that margin. Signs are counted likewise. A percentage is null where the mean size is within the margin. Agreement between methods doesn't show that they're right.", "quantities": [{"quantity": "the highest energy on the straight path, in mJ/m²", "methods_and_checks": [{"for": ["Al", "Cu", "Ru", "Rh", "Pd", "Ag", "Ir", "Pt", "Au", "Pb"], "about": "r²SCAN relaxed a member in the DFT code, with plane waves and PAW, and any other functional is a single point on that structure, scaled to its own volume but for HSE06 and TASK. The energy of slip hasn't been checked against measurements."}, {"for": ["Co", "Ni"], "about": "The energy of slip hasn't been checked against measurements."}], "members": [{"member": "Al", "r2SCAN": 218.0, "PBEsol": 170.0, "RPBE": 155.0, "LDA": 172.0}, {"member": "Co"}, {"member": "Ni"}, {"member": "Cu", "r2SCAN": 187.0, "PBEsol": 191.0, "RPBE": 153.0, "LDA": 202.0}, {"member": "Ru", "r2SCAN": 558.0, "PBEsol": 596.0, "RPBE": 509.0, "LDA": 619.0}, {"member": "Rh", "r2SCAN": 496.0, "PBEsol": 526.0, "RPBE": 436.0, "LDA": 551.0}, {"member": "Pd", "r2SCAN": 229.0, "PBEsol": 254.0, "RPBE": 195.0, "LDA": 271.0}, {"member": "Ag", "r2SCAN": 103.0, "PBEsol": 121.0, "RPBE": 83.8, "LDA": 131.0}, {"member": "Ir", "r2SCAN": 730.0, "PBEsol": 730.0, "RPBE": 642.0, "LDA": 750.0}, {"member": "Pt", "r2SCAN": 338.0, "PBEsol": 332.0, "RPBE": 285.0, "LDA": 345.0}, {"member": "Au", "r2SCAN": 76.1, "PBEsol": 91.4, "RPBE": 66.1, "LDA": 92.7}, {"member": "Pb", "r2SCAN": 58.9, "PBEsol": 58.6, "RPBE": 56.0, "LDA": 58.9}]}]}